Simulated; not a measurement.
{"molecule": "SiH3(OMe)", "what": "The cross section and rate for the ionisation of methoxysilane by electrons, with its polarisability, in the gas", "formula": "CH6OSi", "ligands": {"OMe": "methoxo"}, "about": "Each species is calculated as one molecule in vacuum, in its lowest form found. Molecules are chosen to fill series, and some have never been made.", "series": ["The ions of MH3(OMe), in the gas", "The ions of Si(OMe)X3, in the gas", "The ions of SiH3X, in the gas", "The ions of SiHₙ(OMe), in the gas", "The ions of SiH₄₋ₙ(OMe)ₙ, in the gas"], "method": {"structure": "The lowest form found of the neutral, a singlet, from starts that the learned potential OrbMol-v2 proposed. It was relaxed in ωB97X-D3(BJ), in PySCF.", "cross_section": "The binary-encounter-Bethe (BEB) model of Kim and Rudd (Phys. Rev. A 50, 3954), a formula with no fitted constant, on the binding and kinetic energies of Hartree–Fock orbitals from PySCF 2.15.1. Those are in def2-TZVP. The level with the largest share (95%) of the orbital that ωB97X-D3(BJ)'s ion lacks is moved to ωB97M-V's vertical ionisation energy, as is any that lies above that, and the others keep Hartree–Fock's energies, which are often too deep. The rates depend strongly on those levels, so they're rougher than the peak. It's the total over all the ions that a collision gives, but leaves out excitation followed by autoionisation. Orbitals of like energies are listed together. Atoms beyond Ne have that basis uncontracted, and SBKJC core potentials, after Huo and Kim (Chem. Phys. Lett. 319, 576). Ionisation from those cores is left out.", "on_G₀W₀'s_levels": "The same sum, on ωB97X-D3(BJ)'s orbitals in that basis, with their binding energies from PySCF's G₀W₀ (density-fitted, by analytic continuation), and with no level moved. Each estimates a band of the photoelectron spectrum, without spin–orbit coupling, though beyond about 20 eV a real band often breaks up into satellites. Levels that DFT puts deeper than 40 eV only keep DFT's energies, and are marked so. A level's make-up is Löwdin's, in the free atoms' orbitals.", "dipole_and_polarisability": "ωB97M-V without its VV10 term, in PySCF, with all electrons in x2c-TZVPPall and diffuse functions. The polarisability is the electronic part alone, from the dipole in small static fields."}, "checks_against_measurements": ["On 13 measured peak cross sections of main-group molecules (etchants, CO2 and halides of Si, Ga, Ge and Sn), BEB on Hartree–Fock's levels is off by a mean of 1.54 Å² (20.6%), and it misses the limits that were set beforehand (20% in values, 50% in their differences, and 85% of those with the right sign). Its mean signed error is -9.8%, and its largest is 3.71 Å². Its differences between related molecules are 38% off, and 10 of the 11 that are clearly not zero have the right sign. On those 13, BEB on G₀W₀'s levels is off by 22.7%, and misses the limits too. On 7 more (alcohols, oxides of nitrogen and C2H2), which are too few to judge, the two are off by 12.5% and 20.6%, or 16.1% and 19.5% with a rough value for SiMe4.", "The rates, and the cross sections away from the peak, aren't checked.", "On 240 measured photoelectron bands up to 20 eV, of 50 small closed-shell molecules with no metal (matched in order), G₀W₀ is off by a mean of 0.24 eV (1.6%) and at most 1.0 eV, which passes the limit of 3% that was set beforehand. On 58 measured first bands of closed shells, many with heavy atoms, G₀W₀ is off by a mean of 0.15 eV (1.3%) and at most 0.5 eV, which passes the limit of 3% that was set beforehand. Radicals' aren't checked.", "On 16 measured polarisabilities (of hydrides, halides, three metallocenes and OsO4), ωB97M-V is off by a mean of 0.31 Å³ (3.6%), which passes the limit of 6% that was set beforehand, as do its trends. It had no case like this one, so this counts as unchecked."], "vertical_ionisation_energy_eV": {"ωB97M-V": 10.65, "PBE0-D3(BJ)": 10.42, "r²SCAN-D4": 10.26, "B2GP-PLYP-D3(BJ)": 10.8, "CCSD(T)": 10.87}, "Hartree–Fock_orbitals_[binding_eV,kinetic_eV,electrons]": [[12.0, 40.4, 2, "moved to the ionisation energy"], [12.7, 33.1, 2], [13.5, 31.9, 2], [13.6, 26.0, 2], [16.6, 37.0, 2], [17.2, 34.0, 4], [19.9, 26.2, 2], [25.4, 40.7, 2], [36.8, 68.7, 2], [307.0, 436.0, 2], [559.2, 794.4, 2]], "BEB_cross_section_Å²": {"12 eV": 0.134, "15 eV": 0.794, "20 eV": 2.47, "30 eV": 5.28, "50 eV": 7.61, "70 eV": 8.17, "100 eV": 8.01, "200 eV": 6.4, "500 eV": 3.77, "1000 eV": 2.28}, "its_peak": {"eV": 77, "Å²": 8.19}, "BEB_rate_coefficient_for_Maxwellian_electrons_m³_per_s": {"kT = 2 eV": {"value": 1.1e-16, "with_the_methods'_highest_and_lowest_ionisation_energies": [1.1e-16, 1.3e-16]}, "kT = 3 eV": {"value": 1.1e-15, "with_the_methods'_highest_and_lowest_ionisation_energies": [1.1e-15, 1.2e-15]}, "kT = 5 eV": {"value": 8.7e-15, "with_the_methods'_highest_and_lowest_ionisation_energies": [8.5e-15, 9.2e-15]}, "kT = 10 eV": {"value": 5.1e-14, "with_the_methods'_highest_and_lowest_ionisation_energies": [5.1e-14, 5.3e-14]}}, "on_G₀W₀'s_levels": {"G₀W₀_levels_[binding_eV,kinetic_eV,electrons,make-up]": [[11.0, 48.0, 2, "59% O 2p, 32% H 1s"], [11.8, 45.1, 2, "50% O 2p, 32% H 1s"], [13.0, 21.5, 2, "48% H 1s, 31% Si 3p"], [13.0, 24.0, 2, "48% H 1s, 27% Si 3p"], [15.6, 39.8, 2, "38% O 2p, 23% H 1s"], [16.0, 31.8, 4, "42% C 2p, 24% H 1s"], [18.5, 24.7, 2, "32% H 1s, 30% Si 3s"], [22.9, 41.9, 2, "37% C 2s, 30% H 1s"], [31.4, 68.7, 2, "65% O 2s"], [280.9, 435.6, 2, "99% C 1s", "DFT's"], [522.9, 793.8, 2, "100% O 1s", "DFT's"]], "BEB_cross_section_Å²": {"12 eV": 0.088, "15 eV": 0.891, "20 eV": 2.86, "30 eV": 5.88, "50 eV": 8.31, "70 eV": 8.84, "100 eV": 8.62, "200 eV": 6.85, "500 eV": 4.01, "1000 eV": 2.43}, "its_peak": {"eV": 74, "Å²": 8.86}, "BEB_rate_coefficient_for_Maxwellian_electrons_m³_per_s": {"kT = 2 eV": 1.2e-16, "kT = 3 eV": 1.3e-15, "kT = 5 eV": 9.8e-15, "kT = 10 eV": 5.7e-14}, "agreement": "Its first level, at 11.05 eV, is 4% above ωB97M-V's vertical ionisation energy. Its peak is 8% above that on Hartree–Fock's levels, and its rate at kT = 3 eV is 11% above theirs."}, "in_ωB97M-V": {"dipole_moment_D": 1.13, "mean_polarisability_Å³": 6.71}, "atoms_in_ωB97X-D3(BJ)_Å": "Si 0.000 0.000 0.000; H -0.523 1.387 -0.129; H 0.542 -0.158 1.376; H 1.060 -0.244 -1.001; C -2.365 -1.143 0.499; O -1.188 -1.100 -0.288; H -2.131 -1.345 1.552; H -2.998 -1.948 0.121; H -2.920 -0.199 0.436", "run_times": ["ωB97X-D3(BJ) relaxations of a neutral species, with its vibrations, and its single points in four functionals and with spin–orbit coupling, and its ions at that structure, its Hartree–Fock orbitals and its dipole in small fields, in PySCF (9 atoms): 157 s on 4 vCPUs (Intel Xeon).", "ωB97X-D3(BJ) single points of a neutral and its cation, with the neutral's Hartree–Fock orbitals and G0W0 levels, in PySCF (9 atoms): 15 s on 4 vCPUs (AMD EPYC)."]}